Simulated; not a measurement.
{"formula": "Mg3Se2S", "space_group": "Cc", "property": "doping limits", "method": {"name": "r²SCAN+rVV10 supercells of the charged native defects, at one k-point, corrected for their size, and set against HSE06's band edges", "program": "VASP 6.6.1, with our DFT code for the band edges and the permittivity, and pydefect 0.10.1 for the correction", "known_error": "Where two crystals' limits differed by 0.75 eV or more, the one with the lower value had reached the higher measured carrier density in 26 of 26 p-type pairs, mostly against three oxides, and 36 of 47 n-type ones, and in wide gaps the limits can be too hopeful by 0.7 eV or more."}, "notes": ["The limits are from vacancies of Mg, Se and S; interstitial Mg, Se and S; the antisites S on Mg, Se on Mg, Mg on S and Mg on Se. Net charges are in brackets, with any spin. With its electrons paired, each is taken at its usual charges, or, if it has none, at growing charges of both signs, up to one that is too great for it, and beyond 4 only as far as its ions' full charges lead. Unpaired electrons are tried where one of those states has a level for them. A listed state needn't be the defect's stable one anywhere in the gap, and at a high charge may include carriers that the host traps beside it. The supercell has 48 atoms, and its images lie 10.9 Å apart. There, at one mean-value k-point, away from Γ, VASP relaxed 111 defect structures with PBEsol, and then, with r²SCAN+rVV10, each defect's best at each charge that it held. A relaxation stops, often at its first step in the second functional, once it is predicted to gain under 4 meV more in the first or 8 meV in the second, and that gain is counted. One that runs out of steps may have up to 50 meV left. The size correction (after Kumagai and Oba) uses a static permittivity of 6.5.", "A limit is the Fermi level at which the first of these native defects costs nothing, and says nothing of whether a dopant dissolves or is shallow.", "The remaining notes are on the crystal's structure and ground state.", "The gap in r²SCAN+rVV10 is typically 20 to 30% too narrow, by our tests."], "structure": {"cell": {"a": 7.143, "b": 12.379, "c": 7.138, "beta": 109.4}, "sites": [["Mg", "4a", 0, 0.0774, 0], ["Mg", "4a", 0.0032, 0.2436, 0.5133], ["Mg", "4a", 0.0176, 0.4162, 0.0138], ["Se", "4a", 0.3811, 0.0839, 0.1337], ["Se", "4a", 0.3824, 0.2525, 0.6336], ["S", "4a", 0.3818, 0.4186, 0.1342]], "relaxed_in": "r²SCAN+rVV10", "starting_structure": "a calculated one from the Alexandria database"}, "values": {"host_band_gap_eV": 3.85, "p_type_limit_above_valence_band_eV": 0.37, "n_type_limit_below_conduction_band_eV": -0.67, "growth_for_these_limits": "the best for each doping"}, "ground_state": {"method": "r²SCAN+rVV10", "program": "our DFT code", "energy_above_hull_meV_per_atom": 39, "magnetic_order": "none"}, "notes_on_the_results": {"notes": ["Aligned by the mean electrostatic potential, HSE06's valence-band top lies 0.36 eV below r²SCAN+rVV10's, and its conduction-band bottom 0.03 eV above r²SCAN+rVV10's, whose gap is 3.46 eV with the supercell's settings. The chemical potentials are bounded by the crystal's competing phases, calculated in our DFT code with r²SCAN+rVV10 at 0 K. Any lower form of its own formula is ignored. These energies put the crystal 39 meV per atom above its competing phases of other formulas, so it is taken as level with them, which narrows the chemical potentials' range or fixes them.", "p-type limit: 0.37 eV, counted from the valence-band top into the gap. With the Fermi level there, interstitial Mg (2+) costs nothing. This is with chemical potentials, counted from the elements at 0 K, of −2.88 eV for Mg, −0.07 eV for Se and −0.52 eV for S, in equilibrium with solid MgS from the Materials Project, solid MgSe from the Materials Project and solid MgSe₂ from the Materials Project.", "In that growth, with the Fermi level at the valence-band top, the formation energies, in the order in which the donors would pin it, are −0.74 eV for interstitial Mg (2+), 0.20 eV for Se on Mg (2+), 0.49 eV for the Se vacancy (2+), 0.52 eV for the S vacancy (2+), 1.57 eV for Mg on Se (4+), 2.57 eV for Mg on S (4+), 1.34 eV for S on Mg (2+), 2.23 eV for Mg on Se (3+, spin 1/2), 0.78 eV for Se on Mg (+, spin 1/2), 2.47 eV for Mg on S (3+, spin 1/2), 3.28 eV for Mg on Se (2+), 3.32 eV for Mg on S (2+), 1.75 eV for S on Mg (+, spin 1/2), 2.39 eV for the S vacancy (+, spin 1/2), 2.47 eV for the Se vacancy (+, spin 1/2), 6.18 eV for Mg on S (+, spin 1/2) and 6.27 eV for Mg on Se (+, spin 1/2). Where a defect costs more at a greater charge, by these energies it never takes that charge with the Fermi level in the gap. For a lower form of Mg on S (4+) there is only a rough estimate from PBEsol, by which it would pin the Fermi level later. Interstitial Mg (2+) has 1 S at 2.42 Å and 3 Se at 2.50 Å.", "n-type limit: −0.67 eV, counted from the conduction-band bottom into the gap, and so inside the band. Only with the Fermi level there would the Mg vacancy (2−) cost nothing. This is with chemical potentials, counted from the elements at 0 K, of 0.00 eV for Mg, −2.95 eV for Se and −3.40 eV for S, in equilibrium with elemental Mg, solid MgS from the Materials Project and solid MgSe from the Materials Project.", "In that growth, with the Fermi level at the conduction-band bottom, the formation energies, in the order in which the acceptors would pin it, are 1.35 eV for the Mg vacancy (2−), 2.26 eV for the S vacancy (2−), 2.29 eV for the Se vacancy (2−), 1.50 eV for the S vacancy (−, spin 1/2), 3.02 eV for interstitial S (2−), 1.60 eV for the Se vacancy (−, spin 1/2), 6.66 eV for Mg on Se (4−), 5.17 eV for Mg on Se (3−, spin 1/2), 5.37 eV for Mg on S (3−, spin 1/2), 7.34 eV for Mg on S (4−), 3.74 eV for interstitial Se (2−), 4.17 eV for Mg on Se (2−), 4.31 eV for Mg on S (2−), 8.65 eV for S on Mg (4−), 7.00 eV for S on Mg (3−, spin 1/2), 5.18 eV for Se on Mg (2−), 5.57 eV for S on Mg (2−), 3.29 eV for the Mg vacancy (−, spin 1/2), 3.61 eV for Mg on Se (−, spin 1/2), 3.65 eV for Mg on S (−, spin 1/2), 4.08 eV for interstitial S (−, spin 1/2), 4.49 eV for interstitial Se (−, spin 1/2), 6.32 eV for Se on Mg (−, spin 1/2) and 6.94 eV for S on Mg (−, spin 1/2). Where a defect costs more at a greater charge, by these energies it never takes that charge with the Fermi level in the gap. For a lower form of S on Mg (4−) and Se on Mg (4−) there is only a rough estimate from PBEsol, by which each would pin the Fermi level later. Around the Mg vacancy (2−), its nearest S (at first 2.45 Å away) moves about 0.05 Å outwards, and its 3 nearest Se (at first 2.56 Å away) move about 0.1 Å inwards.", "HSE06 often falls short in a gap this wide. DD-RSH-CAM, a hybrid whose exact exchange follows the crystal's screening in r²SCAN, puts the band edges 4.8 eV apart, by our DFT code and without spin–orbit coupling. With its edges in place of HSE06's, the same defects would give a p-type limit of 0.95 eV and an n-type limit of −0.29 eV. In our tests on four oxides and nitrides, published n-type limits lay within about 0.2 eV of DD-RSH-CAM's, and three p-type ones between the two hybrids'.", "S on Mg (4+), S on Mg (3+), Se on Mg (4+) and Se on Mg (3+) are left out, since each doesn't hold that charge here, and takes electrons from the valence band or from distant atoms. Whether a defect holds a charge was tested only in PBEsol or r²SCAN, so a state that is left out might be held with the Fermi level between r²SCAN's band edge and HSE06's."]}, "run_times": {"this_property": ["Our DFT code, r²SCAN single point (12 atoms, 36 k-points): 11 s on 4 vCPUs (Intel Xeon Platinum 8488C).", "Our DFT code, r²SCAN single point (12 atoms, 135 k-points): 3 s on one H100 GPU.", "Our DFT code, r²SCAN single point with band energies, 3 runs (12 atoms): from 11 s (36 k-points, bands at 13 k-points) to 34 s (36 k-points, bands at 78 k-points) on 4 vCPUs, summing to 62 s.", "Our DFT code, HSE06 single point with band energies (12 atoms, 3×3×3 k-mesh, bands at 3 k-points): 65 s on 16 vCPUs (AMD EPYC).", "Our DFT code, r²SCAN DFPT Γ-point phonons, permittivity and Born charges with their ground state (12 atoms, 36 k-points, further k-points of its own for the field's response): 52 s on 16 vCPUs (AMD EPYC).", "pydefect, finite-size charge corrections, 152 runs: 2 to 3 s each on 4 vCPUs, summing to 6.4 min.", "Our DFT code, r²SCAN DFPT permittivity and Born charges with their ground state (12 atoms, 36 k-points, further k-points of its own for the field's response): 87 s on 4 vCPUs (Intel Xeon Platinum 8259CL).", "Our DFT code, RPA@r²SCAN dielectric matrix at one q-point with its ground state (12 atoms, 3 k-points, 1,242 empty bands, 150 eV screening cutoff): 40 s on 16 vCPUs (AMD EPYC).", "Our DFT code, DD-RSH-CAM single point (12 atoms, 3×3×3 k-mesh): 36 s on 16 vCPUs (AMD EPYC).", "Our DFT code, DD-RSH-CAM's screened stand-in single point with band energies (12 atoms, 3×3×3 k-mesh, bands at 3 k-points): 75 s on 16 vCPUs (AMD EPYC).", "Its runs, timed or not, include those on the perfect crystal, and any on an element, but not those behind its hull of competing phases."]}}